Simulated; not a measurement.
{"material": "amorphous Zn₅₁Al₃₅Ga₇Mg₇ oxide", "nominal_atomic_percent": {"Al": 15.84, "Ga": 3.17, "Mg": 3.17, "O": 54.75, "Zn": 23.08}, "how_its_cells_were_made": "The learned potential PET-MAD-S 1.6 cooled 6 melts of about 96 atoms (starting temperature 3100 to 3500 K) at 71 to 210 K/ps, with its pressure corrected to DFT's, to 45% of their starting temperature, and then to 300 K in a few ps. VASP, in r²SCAN+rVV10 without spin, then relaxed each glass's atoms and volume at 0 K. Springs kept the hot anions from pairing. So fast a quench leaves more disorder than a real glass has, and the composition may really crystallise or unmix.", "cell": "Number 6 of 6. One cell's values scatter about the glass's.", "atoms_in_the_cell": {"Al": 17, "Ga": 3, "Mg": 3, "O": 56, "Zn": 23}, "structure": {"method": "A learned potential's quench, last relaxed in r²SCAN+rVV10 by our DFT code.", "cubic_cell_side_angstrom": 10.542, "positions_angstrom": {"Al": [[7.5, 0.7, 6.73], [5.35, 1.51, 10.16], [5.69, 5.86, 6.01], [7.4, 2.92, 1.0], [8.55, 6.57, 5.26], [2.63, 2.05, 5.1], [3.36, 8.19, 4.96], [3.7, 2.65, 2.42], [5.32, 0.49, 4.26], [9.43, 4.56, 10.18], [5.89, 4.91, 3.13], [1.51, 7.41, 2.82], [4.9, 9.01, 9.54], [0.35, 8.7, 5.75], [5.03, 6.09, 8.95], [2.94, 1.75, 8.35], [8.39, 0.77, 3.78]], "Ga": [[6.76, 10.06, 1.54], [4.45, 0.06, 6.91], [10.31, 1.14, 5.76]], "Mg": [[6.66, 8.09, 3.64], [6.89, 3.69, 8.34], [0.52, 4.86, 4.99]], "O": [[5.56, 5.76, 0.04], [2.48, 3.05, 9.38], [4.28, 4.26, 2.83], [0.37, 8.81, 3.99], [0.07, 2.23, 7.23], [2.41, 6.32, 1.54], [7.18, 4.09, 2.29], [9.92, 10.5, 10.02], [3.03, 1.34, 6.64], [0.28, 7.98, 1.56], [4.09, 6.56, 5.55], [8.73, 5.85, 0.63], [8.7, 0.16, 5.51], [6.77, 1.53, 3.87], [8.73, 4.61, 8.58], [8.41, 6.9, 3.55], [2.04, 8.2, 6.2], [9.12, 4.98, 5.63], [6.92, 7.16, 5.84], [5.73, 5.16, 7.62], [3.92, 9.35, 8.12], [6.47, 2.88, 10.05], [7.53, 10.03, 7.99], [7.87, 9.64, 3.2], [5.91, 0.65, 6.02], [3.28, 6.11, 8.72], [7.63, 2.47, 6.97], [0.55, 5.15, 10.24], [9.87, 0.8, 2.62], [9.12, 3.08, 0.5], [4.29, 9.64, 5.21], [5.71, 10.32, 10.41], [6.22, 4.64, 4.85], [1.59, 6.31, 4.2], [7.47, 1.2, 1.31], [2.94, 8.37, 3.26], [4.65, 1.43, 8.56], [4.29, 1.87, 0.98], [1.96, 2.85, 1.98], [5.87, 7.69, 8.83], [2.05, 10.52, 1.47], [10.51, 4.51, 2.95], [3.91, 1.65, 3.9], [7.69, 8.64, 0.74], [9.62, 7.59, 6.19], [5.38, 9.87, 2.8], [0.89, 5.41, 7.18], [8.74, 7.49, 8.94], [0.4, 10.11, 6.83], [2.21, 3.73, 5.09], [5.63, 6.63, 2.91], [1.94, 0.51, 9.17], [9.26, 2.37, 4.55], [3.95, 8.29, 0.32], [1.19, 1.21, 4.53], [1.1, 8.14, 9.39]], "Zn": [[7.18, 6.88, 0.02], [9.4, 1.16, 0.82], [0.09, 0.8, 8.47], [1.95, 9.3, 8.0], [1.05, 10.41, 3.11], [1.33, 4.68, 1.52], [0.15, 2.59, 3.13], [1.69, 4.57, 8.72], [2.44, 7.06, 10.24], [7.42, 3.08, 4.97], [9.33, 3.61, 7.0], [4.4, 6.59, 1.43], [9.32, 8.5, 2.69], [2.51, 6.43, 6.92], [3.7, 9.55, 1.87], [3.13, 5.15, 4.15], [7.36, 8.14, 7.53], [10.13, 7.16, 10.44], [1.0, 9.55, 0.19], [9.84, 6.35, 7.78], [8.38, 9.4, 9.6], [8.82, 5.27, 2.51], [2.28, 1.69, 0.38]]}}, "density": {"method": "The volume that VASP's r²SCAN+rVV10 gave after the learned potential's quench.", "known_error": "It was 4% from the measured density (root mean square) in 45 oxide glasses and dense films.", "g_per_cm3": 4.45}, "thermal_conductivity": {"method": "Calculated by the harmonic theory of Allen and Feldman, in r²SCAN+rVV10 without spin, by our plane-wave PAW DFT code. That relaxed the cell's atoms again at its volume, to 0.003 eV/Å, and found its force constants by perturbation theory, at 500 eV and Γ. They were interpolated to 4×4×4 wavevectors, with the long-ranged forces of the Born charges. A mode's diffusivity sums its couplings to the others by the heat flux, and we gave that sum's delta function a Gaussian's standard deviation of 1.2 meV, which is four spacings of the lower half of the modes. The modes have Bose–Einstein statistics, and the structure is frozen at every temperature. Anharmonicity, the long free paths of sound waves, any electrons' heat and a film's interfaces are left out.", "known_error": "It usually reads low, and it failed its check on films. For about 55 bulk oxide glasses at room temperature, it gave a median 0.8 of the measured value, and 0.65 to 1.1 for eight in ten. About a quarter of those were measured as diffusivities, which we multiplied by our own heat capacities. For 19 oxide and nitride films the median was 0.8 too, but that range was 0.5 to 1.6, and it predicted the changes between one laboratory's films no better than assuming none. In–Zn and In–Ga–Zn oxides read 0.45 to 0.75, and no oxide of Hf or Zr could be checked. Other temperatures are nearly unchecked, and the cold values can be much lower still, as Si₃N₄'s was at 100 K.", "cautions": ["Some of these results are doubtful; see the notes after them."], "at_300_k_w_per_m_k": 0.932, "along_x_y_and_z_at_300_k_w_per_m_k": [0.872, 0.933, 0.991], "by_temperature_w_per_m_k": {"100 K": 0.458, "150 K": 0.643, "200 K": 0.774, "250 K": 0.866, "300 K": 0.932, "400 K": 1.01, "500 K": 1.06, "600 K": 1.09}, "notes_on_the_results": {"cautions": ["In this cell, the Bragg reflections are near or over our limit for a glass, so there may be some crystalline order."]}}, "dielectric_response": {"method": "Perturbation theory in r²SCAN+rVV10 by our DFT code, on a shifted 2×2×2 mesh, with the ions' part from the harmonic modes at Γ. One soft mode can dominate that part in a cell.", "known_error": "These weren't themselves checked against measurements. In 356 oxide cells both constants were a median 2% above those of a method in VASP, whose static constant erred by about 25% against measured oxides. That one was 1.6 to 1.8 times too high for five of nine films with much La or Zr, and only 0.4 to 0.6 of the four highest measured constants, those of Nb₂O₅, SrTa₂O₆, LaLuO₃ and a bismuth borate.", "electronic_dielectric_constant": 3.37, "static_dielectric_constant": 11.1, "mean_born_charges_e": {"Al": 2.71, "Ga": 2.88, "Mg": 2.12, "O": -1.93, "Zn": 2.06}}, "notes_on_the_results": {"remarks": ["1 of the 6 melts showed Bragg peaks at first, and ended amorphous only when cooled again, faster."]}, "run_times": ["r²SCAN+rVV10 relaxation, perturbation theory with a field and Allen–Feldman sums in our DFT code (102 atoms): 524 s on 16 vCPUs (AMD EPYC)."]}